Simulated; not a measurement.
{"material": "amorphous SiO₂/largely crystalline HfO₂ with an oxide layer of 50% Mo and 50% Ta", "family": "dipole layers between amorphous silica and largely crystalline hafnia", "design": {"dopant": "Mo", "codopant": "Ta", "share": 50}, "added_cations_1e14_per_cm2": {"Mo": 3.63, "Ta": 3.63}, "method": "Learned potentials made this structure. NEP89 quenched the two films, and PET-MAD relaxed them, and then, with every mass set to 25 u, melted the middle of the stack at 5000 K, held it at 3200 K for 4.5 ps, cooled it to 1400 K in 9 ps and then to 100 K, and relaxed it. r²SCAN at 500 eV (PAW, Γ point, dipole correction) then relaxed it for up to 12 steps, towards 0.12 eV/Å. Atoms tagged 0 stayed where the potentials put them, and those tagged 2 moved as one body. The undoped stacks' and crystalline oxides' values were calculated beforehand in the DFT code, with the same PAW files. A threshold shift is the vacuum step of a blank, which is the same stack with a layer of HfO₂, less this stack's.", "check_against_measurements": "This method missed its check: for six elements, differences between mean shifts were 0.32 V off, where 0.25 was allowed and predicting no change gives 0.44. That supports a large change's direction, and not its size. The other quantities are unchecked. No measured shift was compared for Mo.", "limits": "There is no silicon channel, gate metal or fixed charge, and the layer was put at the interface by hand. The potentials have no explicit long-range electrostatics. PET-MAD's energies favour large dipoles more than r²SCAN's do, so it probably exaggerates differences between layers. The slab's free faces can set its gap. The melt's height is fixed by an assumed volume for each oxide, which the added thickness mostly repeats.", "note": "This is one small glass. Its step scatters from glass to glass by 0.6 to 1.2 V, depending on the layer, so only the mean of many is a prediction. A state's shares are as the DFT code divides it among the atoms, and another division would give other shares.", "zero_of_the_shifts": "The blank only adds HfO₂ to HfO₂, which should shift nothing, yet its vacuum step lies 0.26 ± 0.05 V from that of the stack with no layer, for an unknown cause. So the zero of these shifts is unsure by about that much, and those from the blank were mostly more negative than the measured ones.", "threshold_shift_of_all_cells_V": {"mean": -0.344, "standard_error": 0.074, "cells": 125, "mean_from_the_stack_with_no_layer": -0.078}, "r2SCAN": {"vacuum_step_hafnia_less_silica_eV": -0.469, "slab_gap_eV": 1.715, "highest_filled_state_shares": {"Si": 0.0, "O": 0.95, "Hf": 0.05, "Mo": 0.0, "Ta": 0.0}, "lowest_empty_state_shares": {"Si": 0.01, "O": 0.37, "Hf": 0.0, "Mo": 0.61, "Ta": 0.01}, "threshold_shift_V": -1.039, "largest_force_left_eV_per_angstrom": 0.102, "dopants": {"Mo": {"effective_coordination_number": 4.38, "oxygen_bond_angstrom": 1.821, "share_of_its_oxygens_on_Si": 0.28, "share_of_its_oxygens_on_Hf": 0.39}, "Ta": {"effective_coordination_number": 4.85, "oxygen_bond_angstrom": 1.939, "share_of_its_oxygens_on_Si": 0.09, "share_of_its_oxygens_on_Hf": 0.82}}, "Si_O_Si_bridges": 44, "oxygens_on_one_Si": 8, "O_O_bonds": 0}, "structure_from_the_learned_potentials": {"cell_angstrom": [10.5, 10.5, 30.0], "elements": "Si O O O O O O Si O Si O O Si O Si Si O O O O O O O Si O Si Si Si O Si O O Si O Si O O O Si Si O O O O O O Si Si O O O O O O Si Si O O O O O Si Si O O O O Si O Si O Si O Hf Hf O Hf Hf Hf O O Hf Hf O O Hf Hf O Hf O O O O O O O Hf O Hf Hf O O O Hf O O O O O O Hf O O Hf O O O Hf O O O Hf O O O Hf O Hf O O O O O O O Hf Hf O Hf Hf O O O O Mo O Mo O O O O O Ta O O O O O O O O O Ta O O O O Ta O Ta O Mo O Mo", "tags": "000101010101000101100110101010011100000101101001111000110010110010111110122221212221221211212122211112212211221111111222222112211121212112212111111111111111111111111111111111", "positions_angstrom": [[4.192, 7.309, 6.164], [10.113, 2.678, 6.84], [5.676, 0.878, 5.042], [3.89, 4.938, 11.676], [7.445, 2.252, 6.548], [3.826, 7.566, 12.519], [2.158, 2.069, 6.319], [3.387, 8.286, 11.124], [2.629, 6.923, 5.937], [1.154, 10.283, 10.339], [1.363, 6.406, 8.265], [3.603, 3.195, 9.964], [7.486, 5.762, 8.499], [6.693, 7.176, 8.386], [5.198, 10.013, 5.862], [8.591, 0.306, 9.712], [8.448, 8.192, 6.298], [7.617, 5.334, 10.091], [8.29, 7.092, 11.758], [10.499, 6.681, 5.897], [5.989, 3.708, 5.175], [9.877, 8.702, 12.827], [10.4, 7.379, 10.261], [3.377, 1.341, 7.115], [2.501, 7.192, 10.334], [1.363, 6.176, 6.637], [4.805, 1.595, 13.131], [5.959, 2.256, 5.925], [3.834, 5.69, 17.437], [1.162, 3.162, 7.001], [6.44, 9.789, 6.883], [9.769, 2.647, 17.31], [1.26, 7.564, 9.385], [9.987, 10.398, 10.493], [8.837, 1.728, 7.145], [5.156, 6.067, 5.805], [8.263, 9.516, 8.701], [6.666, 4.734, 7.545], [5.213, 7.354, 9.003], [8.26, 4.536, 14.458], [4.788, 8.552, 5.258], [5.977, 3.355, 10.611], [4.931, 5.716, 9.487], [4.737, 2.256, 7.025], [7.403, 0.851, 10.736], [1.644, 3.34, 8.556], [6.424, 5.077, 5.951], [6.266, 1.878, 11.311], [4.823, 1.058, 11.559], [4.668, 0.53, 17.147], [9.79, 0.662, 14.535], [8.926, 6.031, 7.815], [8.643, 1.626, 8.753], [3.774, 10.405, 6.531], [4.438, 6.052, 12.7], [7.465, 5.705, 11.702], [4.245, 7.67, 7.762], [7.83, 5.786, 5.45], [4.78, 8.381, 10.2], [1.404, 4.589, 6.314], [8.059, 4.666, 12.821], [9.863, 7.433, 11.748], [8.938, 6.659, 6.305], [8.978, 0.225, 6.533], [2.351, 9.572, 11.312], [2.813, 1.052, 8.612], [9.295, 5.801, 14.876], [2.371, 2.294, 9.541], [1.477, 1.397, 10.556], [4.644, 4.347, 10.367], [6.014, 6.112, 12.305], [8.029, 9.513, 7.091], [1.286, 9.083, 21.367], [9.752, 1.586, 24.531], [4.504, 9.42, 23.43], [1.005, 7.981, 24.954], [6.253, 1.585, 24.531], [8.341, 3.464, 18.467], [9.752, 6.836, 24.53], [4.555, 9.446, 21.328], [2.754, 8.303, 23.137], [8.002, 9.423, 23.433], [2.753, 6.832, 24.527], [9.654, 5.14, 18.812], [1.0, 5.54, 24.896], [1.003, 4.169, 23.428], [9.871, 4.787, 20.832], [7.998, 5.542, 24.903], [2.734, 10.329, 20.637], [4.773, 3.659, 18.929], [8.004, 2.735, 24.957], [2.729, 5.732, 19.703], [6.253, 3.055, 23.142], [4.718, 0.487, 14.32], [8.004, 7.984, 24.958], [4.502, 7.981, 24.956], [8.002, 4.172, 23.431], [4.211, 3.396, 16.085], [6.297, 8.708, 20.469], [5.51, 1.712, 18.715], [7.978, 9.673, 21.359], [2.753, 3.053, 23.136], [4.501, 2.732, 24.956], [2.893, 3.246, 20.322], [7.998, 0.293, 24.906], [9.741, 0.333, 22.946], [7.076, 2.504, 19.949], [1.887, 10.409, 18.741], [1.005, 2.731, 24.955], [2.748, 0.328, 22.945], [0.557, 1.57, 18.774], [8.014, 8.043, 14.677], [1.587, 1.615, 20.584], [1.886, 5.223, 17.763], [4.013, 1.477, 20.055], [5.357, 6.723, 20.204], [2.958, 8.213, 19.787], [1.004, 9.419, 23.429], [9.752, 8.307, 23.142], [6.248, 0.332, 22.946], [1.0, 0.29, 24.898], [4.503, 4.17, 23.429], [2.75, 5.578, 22.944], [7.918, 4.591, 21.287], [6.724, 2.747, 17.361], [6.253, 6.833, 24.53], [6.247, 5.582, 22.944], [6.054, 4.859, 20.475], [2.508, 9.931, 15.473], [5.398, 8.739, 18.719], [4.503, 0.29, 24.901], [3.956, 5.439, 14.134], [6.254, 8.306, 23.142], [4.443, 4.094, 21.373], [9.741, 5.582, 22.945], [5.685, 4.587, 17.02], [1.356, 9.133, 17.228], [9.753, 3.057, 23.142], [2.753, 1.583, 24.528], [2.022, 7.051, 21.122], [4.503, 5.539, 24.9], [1.205, 4.24, 21.33], [0.142, 6.741, 20.505], [1.007, 6.992, 17.797], [4.237, 9.963, 15.789], [7.334, 9.47, 17.056], [9.768, 7.489, 14.308], [5.352, 8.632, 15.407], [3.336, 8.455, 17.205], [3.649, 2.674, 13.409], [8.018, 7.596, 19.787], [5.891, 6.804, 17.113], [9.564, 7.274, 18.82], [1.76, 3.311, 18.568], [9.132, 3.221, 14.825], [9.579, 2.819, 20.046], [0.091, 6.459, 12.857], [8.53, 7.063, 17.116], [6.639, 0.183, 19.64], [9.336, 0.502, 19.31], [1.743, 4.834, 15.822], [6.953, 4.746, 15.396], [8.166, 0.91, 20.578], [10.112, 8.93, 18.278], [1.266, 9.185, 9.066], [0.56, 0.665, 16.823], [6.968, 4.977, 18.617], [3.034, 3.875, 14.809], [1.429, 2.489, 14.838], [4.177, 7.324, 18.557], [6.349, 2.186, 12.953], [10.366, 1.905, 15.496], [0.364, 8.188, 15.435], [7.136, 7.954, 16.377]]}, "structure_after_r2SCAN": {"cell_angstrom": [10.5, 10.5, 30.0], "elements": "Si O O O O O O Si O Si O O Si O Si Si O O O O O O O Si O Si Si Si O Si O O Si O Si O O O Si Si O O O O O O Si Si O O O O O O Si Si O O O O O Si Si O O O O Si O Si O Si O Hf Hf O Hf Hf Hf O O Hf Hf O O Hf Hf O Hf O O O O O O O Hf O Hf Hf O O O Hf O O O O O O Hf O O Hf O O O Hf O O O Hf O O O Hf O Hf O O O O O O O Hf Hf O Hf Hf O O O O Mo O Mo O O O O O Ta O O O O O O O O O Ta O O O O Ta O Ta O Mo O Mo", "tags": "000101010101000101100110101010011100000101101001111000110010110010111110122221212221221211212122211112212211221111111222222112211121212112212111111111111111111111111111111111", "positions_angstrom": [[4.192, 7.309, 6.164], [10.113, 2.678, 6.84], [5.676, 0.878, 5.042], [4.057, 4.962, 11.718], [7.445, 2.252, 6.548], [3.904, 7.604, 12.487], [2.158, 2.069, 6.319], [3.434, 8.312, 11.104], [2.629, 6.923, 5.937], [1.209, 10.294, 10.316], [1.363, 6.406, 8.265], [3.581, 3.233, 10.02], [7.486, 5.762, 8.499], [6.693, 7.176, 8.386], [5.198, 10.013, 5.862], [8.628, 0.295, 9.698], [8.448, 8.192, 6.298], [7.677, 5.382, 10.099], [8.411, 7.247, 11.71], [10.499, 6.681, 5.897], [5.989, 3.708, 5.175], [10.138, 8.816, 12.744], [10.453, 7.45, 10.195], [3.377, 1.341, 7.115], [2.555, 7.213, 10.308], [1.363, 6.176, 6.637], [5.105, 1.693, 13.198], [5.959, 2.256, 5.925], [4.244, 5.96, 17.391], [1.162, 3.162, 7.001], [6.44, 9.789, 6.883], [10.239, 2.932, 17.266], [1.322, 7.599, 9.351], [10.042, 10.396, 10.432], [8.837, 1.728, 7.145], [5.156, 6.067, 5.805], [8.263, 9.516, 8.701], [6.666, 4.734, 7.545], [5.213, 7.354, 9.003], [8.609, 4.754, 14.435], [4.788, 8.552, 5.258], [6.014, 3.327, 10.476], [4.94, 5.718, 9.471], [4.737, 2.256, 7.025], [7.455, 0.824, 10.719], [1.644, 3.34, 8.556], [6.424, 5.077, 5.951], [6.368, 1.911, 11.257], [4.962, 1.104, 11.652], [5.157, 0.758, 17.175], [10.113, 0.852, 14.577], [8.926, 6.031, 7.815], [8.643, 1.626, 8.753], [3.774, 10.405, 6.531], [4.605, 6.136, 12.68], [7.619, 5.842, 11.692], [4.245, 7.67, 7.762], [7.83, 5.786, 5.45], [4.817, 8.414, 10.176], [1.404, 4.589, 6.314], [8.287, 4.861, 12.818], [9.994, 7.523, 11.708], [8.938, 6.659, 6.305], [8.978, 0.225, 6.533], [2.391, 9.586, 11.29], [2.813, 1.052, 8.612], [9.679, 5.99, 14.857], [2.384, 2.309, 9.551], [1.504, 1.407, 10.564], [4.691, 4.347, 10.362], [6.162, 6.24, 12.262], [8.029, 9.513, 7.091], [1.815, 9.402, 21.327], [10.31, 1.934, 24.485], [5.062, 9.768, 23.384], [1.563, 8.329, 24.908], [6.81, 1.932, 24.485], [8.848, 3.767, 18.435], [10.31, 7.184, 24.484], [5.102, 9.768, 21.284], [3.312, 8.651, 23.091], [8.559, 9.77, 23.387], [3.311, 7.18, 24.481], [10.238, 5.432, 18.737], [1.557, 5.888, 24.85], [1.561, 4.517, 23.382], [10.43, 5.1, 20.776], [8.556, 5.89, 24.857], [3.274, 10.621, 20.569], [5.297, 3.942, 18.908], [8.562, 3.083, 24.911], [3.265, 6.107, 19.648], [6.811, 3.403, 23.096], [5.174, 0.617, 14.392], [8.562, 8.332, 24.912], [5.06, 8.329, 24.91], [8.559, 4.52, 23.385], [4.616, 3.605, 16.141], [6.812, 9.0, 20.418], [6.047, 1.969, 18.684], [8.499, 9.961, 21.315], [3.311, 3.4, 23.09], [5.058, 3.08, 24.91], [3.439, 3.527, 20.297], [8.556, 0.641, 24.86], [10.299, 0.681, 22.9], [7.608, 2.794, 19.927], [2.362, 10.671, 18.685], [1.563, 3.079, 24.909], [3.306, 0.676, 22.899], [1.08, 1.874, 18.737], [8.389, 8.247, 14.666], [2.127, 1.905, 20.54], [2.29, 5.524, 17.778], [4.551, 1.76, 20.016], [5.87, 6.991, 20.165], [3.481, 8.537, 19.777], [1.561, 9.767, 23.383], [10.309, 8.655, 23.096], [6.806, 0.68, 22.9], [1.557, 0.638, 24.852], [5.06, 4.518, 23.383], [3.307, 5.926, 22.898], [8.48, 4.905, 21.232], [7.22, 3.018, 17.342], [6.811, 7.181, 24.484], [6.805, 5.929, 22.898], [6.61, 5.141, 20.451], [2.946, 10.218, 15.498], [5.863, 9.02, 18.705], [5.061, 0.638, 24.855], [4.244, 5.59, 14.16], [6.812, 8.654, 23.096], [4.981, 4.41, 21.331], [10.298, 5.93, 22.899], [6.099, 4.845, 17.035], [1.802, 9.415, 17.16], [10.31, 3.405, 23.096], [3.311, 1.931, 24.482], [2.527, 7.396, 21.097], [5.06, 5.887, 24.854], [1.767, 4.578, 21.275], [0.665, 7.064, 20.427], [1.502, 7.345, 17.756], [4.674, 10.12, 15.896], [7.821, 9.694, 17.043], [10.122, 7.681, 14.28], [5.825, 8.818, 15.444], [3.822, 8.723, 17.18], [3.995, 2.792, 13.519], [8.518, 7.866, 19.75], [6.33, 7.036, 17.192], [10.044, 7.577, 18.747], [2.289, 3.607, 18.566], [9.457, 3.424, 14.784], [10.116, 3.141, 19.987], [0.286, 6.567, 12.761], [8.969, 7.271, 17.091], [7.204, 0.462, 19.565], [9.92, 0.78, 19.327], [2.107, 5.001, 15.897], [7.33, 5.026, 15.388], [8.703, 1.192, 20.55], [10.5, 9.234, 18.127], [1.355, 9.219, 9.025], [1.005, 0.963, 16.789], [7.482, 5.258, 18.583], [3.393, 4.026, 14.882], [1.747, 2.725, 14.746], [4.665, 7.553, 18.568], [6.601, 2.32, 12.847], [10.722, 2.136, 15.471], [0.788, 8.395, 15.334], [7.562, 8.184, 16.382]]}, "run_times": ["melt and quench of 2 cells with the learned potential PET-MAD, 64 runs (174 atoms): 3,138 to 5,772 s each on 4 vCPUs (AMD EPYC, Intel Xeon).", "r²SCAN relaxation, 128 runs (174 atoms): 139 to 947 s each on 16 vCPUs (AMD EPYC, Intel Xeon).", "HSE06 single point, 4 runs (174 atoms): 534 to 1,585 s each on 16 vCPUs (AMD EPYC, Intel Xeon)."]}